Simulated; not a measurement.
{"formula": "Pb3BiV3O12", "space_group": "Cc", "property": "relaxed structure and ground state", "method": {"name": "r²SCAN", "program": "dft", "spin_orbit_shift_from": {"band gap": "r²SCAN+SOC", "formation energy": "r²SCAN+SOC"}, "in_general": "The crystal is relaxed with density functional theory in a plane-wave PAW code, using r²SCAN, a meta-GGA functional, with spin. DFT starts from a learned potential's guess (PET-MAD or PET-OMat) where that lies near the starting structure, and from the starting structure too where the guess goes far. A few collinear magnetic orders are tried wherever a moment survives, and the relaxation keeps the starting symmetry unless such an order lowers it. All this is at 0 K, for perfectly ordered crystals, without zero-point energy, spin–orbit coupling, a Hubbard U or long-range dispersion forces.", "caveats": ["The edges weren't searched for, so the gap with spin–orbit coupling may be narrower.", "The real crystal is cubic, with Pb and Bi mixed on one site. This is an ordered model of it."]}, "values": {"volume_Å3_per_atom": 16.52, "density_g_per_cm3": 6.22, "formation_energy_eV_per_atom": -2.103, "cohesive_energy_eV_per_atom": 5.2, "band_gap_eV": 2.87, "least_direct_gap_eV": 2.97, "formation_energy_with_spin_orbit_eV_per_atom": -2.025, "band_gap_with_spin_orbit_eV": 2.65, "magnetic_order": "none"}, "structure": {"cell": {"a": 10.793, "b": 15.259, "c": 9.339, "beta": 125.29}, "sites": [["Pb", "4a", 0, -0.0011, 0], ["Pb", "4a", 0.0828, 0.4217, 0.3463], ["Pb", "4a", 0.0958, 0.2506, 0.6848], ["Bi", "4a", 0.3375, 0.1646, 0.3456], ["V", "4a", 0.2526, 0.3719, 0.0987], ["V", "4a", 0.3135, 0.0628, 0.9693], ["V", "4a", 0.4429, 0.3104, 0.7148], ["O", "4a", 0.0514, 0.1165, 0.1912], ["O", "4a", 0.068, 0.3469, 0.9228], ["O", "4a", 0.1491, 0.0799, 0.7709], ["O", "4a", 0.2529, 0.3288, 0.5703], ["O", "4a", 0.2594, 0.4041, 0.2769], ["O", "4a", 0.2826, 0.0776, 0.1304], ["O", "4a", 0.3141, 0.4564, 0.037], ["O", "4a", 0.3626, 0.2798, 0.1536], ["O", "4a", 0.3806, 0.0427, 0.4876], ["O", "4a", 0.4449, 0.1335, 0.9941], ["O", "4a", 0.4794, 0.2067, 0.6742], ["O", "4a", 0.4879, 0.3211, 0.9214]], "relaxed_in": "r²SCAN", "starting_structure": "a calculated one from the Materials Project", "before_relaxation": {"space_group": "Cc", "cell": {"a": 11.003, "b": 15.57, "c": 9.503, "beta": 125.3}, "sites": [["Pb", "4a", 0, 0.0002, 0], ["Pb", "4a", 0.0864, 0.4191, 0.3472], ["Pb", "4a", 0.0964, 0.2487, 0.6815], ["Bi", "4a", 0.3428, 0.1626, 0.3451], ["V", "4a", 0.2538, 0.3735, 0.096], ["V", "4a", 0.3171, 0.0626, 0.9686], ["V", "4a", 0.4443, 0.3114, 0.7163], ["O", "4a", 0.055, 0.116, 0.1949], ["O", "4a", 0.0702, 0.3467, 0.9161], ["O", "4a", 0.1553, 0.0787, 0.7672], ["O", "4a", 0.2532, 0.3279, 0.5711], ["O", "4a", 0.2575, 0.405, 0.2728], ["O", "4a", 0.2792, 0.0784, 0.1244], ["O", "4a", 0.314, 0.4598, 0.0364], ["O", "4a", 0.3662, 0.2824, 0.1552], ["O", "4a", 0.3874, 0.0427, 0.491], ["O", "4a", 0.4486, 0.1339, 0.9962], ["O", "4a", 0.4806, 0.208, 0.675], ["O", "4a", 0.4862, 0.3248, 0.9222]]}}, "notes_on_the_results": {"notes": ["Relaxed Pb₃BiV₃O₁₂: space group Cc, 38 atoms in the primitive cell, 16.52 Å³ per atom, 6.22 g/cm³", "Neighbours: Pb1 and Pb3 have 6 O at 2.30 to 2.82 Å. Pb2 has 6 O (3 at 2.31 to 2.37 and 3 at 2.68 to 2.80 Å). Bi has 6 O (3 at 2.16 to 2.19 and 3 at 2.60 to 2.65 Å). V1, V2 and V3 have 4 O at 1.69 to 1.74 Å [VO₄ tetrahedron]. O1, O8 and O11 have 1 V at 1.71 to 1.72 Å, 1 Pb at 2.36 to 2.41 Å and 1 Bi at 2.60 to 2.65 Å. O2, O6 and O9 have 1 V at 1.73 to 1.74 Å, 1 Bi at 2.16 to 2.19 Å (V–O–Bi 142 to 144°) and 1 Pb at 2.80 to 2.82 Å. O3, O4, O5, O7, O10 and O12 have 1 V at 1.69 to 1.71 Å and 2 Pb (1 at 2.30 to 2.39 and 1 at 2.65 to 2.79 Å). The shortest Pb–V distance is 3.67 Å and Bi–V 3.69 Å.", "Formation energy: −2.103 eV per atom, from fcc Pb (space group Fm-3m), rhombohedral Bi (space group R-3m), bcc V (space group Im-3m) and O₂ molecules.", "Magnetism: no moments survive from a start with parallel spins.", "Band gap (r²SCAN): 2.87 eV, indirect, from the zone-boundary point k = (1, 0, −0.5) to a point near k = (0, 0.5, 0). The least direct gap is 2.97 eV, at a point near k = (0.03, 1, −0.43). Here k is in the reciprocal axes of the conventional cell.", "Band gap in r²SCAN, with spin–orbit coupling: 2.65 eV, against 2.87 eV without it. The edges weren't searched for, so the gap with it may be narrower. With it the least direct gap is 2.77 eV.", "In r²SCAN the coupling raises the formation energy by 0.078 eV per atom, to −2.025."]}, "run_times": {"this_calculation": ["The learned potential PET-OMat, first guess at the structure, which DFT may not use (38 atoms): 11 s on 4 vCPUs (AMD EPYC).", "r²SCAN single point, 2 runs (38 atoms): 26 s (4×4×4 k-mesh) and 32 s (3×3×3 k-mesh, spin-polarised) on 16 vCPUs (AMD EPYC).", "r²SCAN single point (38 atoms, 16 k-points): 34 s on 4 vCPUs (AMD EPYC).", "r²SCAN relaxation (38 atoms, 3×3×3 k-mesh, 8 steps): 32 s on 16 vCPUs (AMD EPYC).", "r²SCAN single point with band energies, 3 runs (38 atoms, 3×3×3 k-mesh): from 17 s (bands at 15 k-points) to 67 s (bands at 61 k-points) on 16 vCPUs (AMD EPYC), summing to 2.0 min.", "r²SCAN+SOC single point with band energies (38 atoms, 16 k-points, bands at 13 k-points): 75 s on 16 vCPUs (AMD EPYC).", "Together these used 79 vCPU-minutes."]}}